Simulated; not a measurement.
{"formula": "BaZn2P2", "space_group": "I4/mmm", "property": "Bader charges", "method": {"name": "r²SCAN, with Bader's analysis of the density", "program": "our DFT code", "known_error": "In our tests on over 100 crystals, our DFT code's and VASP's mean charges of an element differed by 0.01 e in the median, and by about 0.3 e at most, in perchlorates, where our DFT code's match a calculation with all the electrons."}, "notes": ["A Bader charge is not an oxidation state: in a salt it's usually smaller, and in an alloy it also counts how the atoms share the space.", "Our own script averages the atoms' charges, and gives any maximum of the density on a bond between two like atoms of a non-metal or metalloid to those atoms.", "The remaining notes are on the crystal's structure and ground state.", "A real form can lie above another if it is made at high pressure or temperature. DFT can also misrank two forms, as r²SCAN puts rutile above anatase, and hcp Co above bcc."], "caution": "The crystal's structure or ground state is in some doubt; see the notes after the results.", "values": {"mean_charges_e": {"Ba": 1.4, "Zn": 0.61, "P": -1.31}, "mean_basin_volumes_Å3": {"Ba": 26.4, "Zn": 13.3, "P": 26.7}}, "structure": {"cell": {"a": 4.002, "c": 13.28}, "sites": [["Ba", "2a", 0, 0, 0], ["Zn", "4d", 0, 0.5, 0.25], ["P", "4e", 0, 0, 0.3585]], "relaxed_in": "r²SCAN", "starting_structure": "a measured one from the Crystallography Open Database"}, "ground_state": {"method": "r²SCAN", "program": "our DFT code", "energy_above_hull_meV_per_atom": 25, "magnetic_order": "none"}, "notes_on_the_results": {"notes": ["The remaining notes are on the crystal's structure and ground state.", "The crystal lies 25 meV per atom above another structure of this formula, one built by analogy with a form of BaZn₂As₂, in space group Pnma.", "In r²SCAN, a gap as narrow as this crystal's is often half the real one, or less."]}, "run_times": {"this_property": ["Our DFT code, r²SCAN single point with Bader charges (5 atoms, 400 k-points): 9 s on 4 vCPUs (Intel Xeon)."]}}